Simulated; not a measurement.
{"formula": "KPrSiSe4", "space_group": "P2_1", "property": "infrared spectrum", "method": {"name": "r²SCAN+rVV10, from the harmonic vibrations at Γ and the Born charges, with the response to a field in r²SCAN", "program": "our DFT code", "known_error": "In our tests of r²SCAN on 200 measured infrared and Raman lines of 41 crystals, half of the frequencies were within 1.6% and nine in ten within 7%, soft ones worst, but no intensity was compared with a measurement; none of those tests used our PAW files with 4f in the core."}, "notes": ["By symmetry, the optical modes are 20A + 19B, seen in both Raman and infrared spectra.", "Only a few kinds of bond are examined in naming a mode's motion, so it may also stretch others.", "The lines are at their harmonic, transverse frequencies. Stability away from Γ wasn't calculated. Intensities are areas, averaged over directions and for a mole of the formula as it's written. A relative one has the largest as 100. Brackets give the direction of the field that is absorbed. Only the main shares of the kinetic energy are given.", "The remaining notes are on the crystal's structure and ground state.", "Pr is calculated as trivalent, with its 4f electrons held in the core, so their moment and levels are left out. Its PAW file is pslibrary's, regenerated with an added f projector that was set by agreement with VASP.", "The gap in r²SCAN+rVV10 is usually too narrow, but the 4f levels that are left out, above all Pr's and Tb's, can really lie inside a wide gap, and make the real one narrower still."], "structure": {"cell": {"a": 6.778, "b": 6.969, "c": 8.874, "beta": 107.9}, "sites": [["K", "2a", 0.2337, 0, 0.4348], ["Pr", "2a", 0.2706, 0.009, 0.9478], ["Si", "2a", 0.2851, 0.4796, 0.1865], ["Se", "2a", 0.0895, 0.478, 0.3492], ["Se", "2a", 0.093, 0.4382, 0.9287], ["Se", "2a", 0.4751, 0.7402, 0.7631], ["Se", "2a", 0.4856, 0.7476, 0.2229]], "relaxed_in": "r²SCAN+rVV10", "starting_structure": "a calculated one from the Materials Project"}, "values": {"infrared_active_lines": 39, "strongest_line_cm-1": 455, "its_intensity_km_per_mol": 340, "total_intensity_km_per_mol": 1423, "highest_polar_longitudinal_frequency_cm-1": 474, "lines": [{"frequency_cm-1": 57, "symmetry": "B (⊥ b)", "relative_intensity": 0, "raman_active": true, "kinetic_energy": "Se 87%"}, {"frequency_cm-1": 58, "symmetry": "A (∥ b)", "relative_intensity": 6, "raman_active": true, "kinetic_energy": "Se 60%, Pr 26%"}, {"frequency_cm-1": 61, "symmetry": "A (∥ b)", "relative_intensity": 6, "raman_active": true, "kinetic_energy": "Se 68%, Pr 20%"}, {"frequency_cm-1": 65, "symmetry": "A (∥ b)", "relative_intensity": 0, "raman_active": true, "kinetic_energy": "Se 64%, K 21%"}, {"frequency_cm-1": 68, "symmetry": "B (⊥ b)", "relative_intensity": 0, "raman_active": true, "kinetic_energy": "Pr 40%, K 36%, Se 24%"}, {"frequency_cm-1": 73, "symmetry": "A (∥ b)", "relative_intensity": 2, "raman_active": true, "kinetic_energy": "Se 51%, Pr 27%, K 18%"}, {"frequency_cm-1": 74, "symmetry": "A (∥ b)", "relative_intensity": 0, "raman_active": true, "kinetic_energy": "K 44%, Se 40%"}, {"frequency_cm-1": 77, "symmetry": "B (⊥ b)", "relative_intensity": 3, "raman_active": true, "kinetic_energy": "K 76%, Pr 16%"}, {"frequency_cm-1": 86, "symmetry": "B (⊥ b)", "relative_intensity": 0, "raman_active": true, "kinetic_energy": "Se 87%"}, {"frequency_cm-1": 86, "symmetry": "A (∥ b)", "relative_intensity": 0, "raman_active": true, "kinetic_energy": "K 39%, Se 37%, Pr 21%"}, {"frequency_cm-1": 96, "symmetry": "B (⊥ b)", "relative_intensity": 0, "raman_active": true, "kinetic_energy": "K 49%, Se 30%, Pr 20%"}, {"frequency_cm-1": 96, "symmetry": "A (∥ b)", "relative_intensity": 0, "raman_active": true, "kinetic_energy": "K 55%, Se 37%"}, {"frequency_cm-1": 100, "symmetry": "B (⊥ b)", "relative_intensity": 0, "raman_active": true, "kinetic_energy": "Se 83%", "motion": "turns SiSe₄ groups"}, {"frequency_cm-1": 108, "symmetry": "A (∥ b)", "relative_intensity": 0, "raman_active": true, "kinetic_energy": "Se 87%", "motion": "stretches Pr–Se"}, {"frequency_cm-1": 111, "symmetry": "B (⊥ b)", "relative_intensity": 6, "raman_active": true, "kinetic_energy": "Se 81%, K 17%", "motion": "turns SiSe₄ groups"}, {"frequency_cm-1": 116, "symmetry": "B (⊥ b)", "relative_intensity": 29, "raman_active": true, "kinetic_energy": "Se 49%, Pr 37%"}, {"frequency_cm-1": 116, "symmetry": "A (∥ b)", "relative_intensity": 5, "raman_active": true, "kinetic_energy": "Se 42%, K 40%"}, {"frequency_cm-1": 123, "symmetry": "A (∥ b)", "relative_intensity": 11, "raman_active": true, "kinetic_energy": "Se 53%, Pr 34%", "motion": "stretches Pr–Se"}, {"frequency_cm-1": 125, "symmetry": "B (⊥ b)", "relative_intensity": 32, "raman_active": true, "kinetic_energy": "Pr 51%, Se 41%", "motion": "stretches Pr–Se"}, {"frequency_cm-1": 126, "symmetry": "A (∥ b)", "relative_intensity": 0, "raman_active": true, "kinetic_energy": "Se 64%, K 24%"}, {"frequency_cm-1": 129, "symmetry": "B (⊥ b)", "relative_intensity": 28, "raman_active": true, "kinetic_energy": "K 71%, Se 28%"}, {"frequency_cm-1": 129, "symmetry": "A (∥ b)", "relative_intensity": 8, "raman_active": true, "kinetic_energy": "Se 59%, Pr 29%", "motion": "stretches Pr–Se"}, {"frequency_cm-1": 134, "symmetry": "B (⊥ b)", "relative_intensity": 0, "raman_active": true, "kinetic_energy": "Se 94%", "motion": "bends SiSe₄ groups"}, {"frequency_cm-1": 138, "symmetry": "A (∥ b)", "relative_intensity": 18, "raman_active": true, "kinetic_energy": "Se 78%, Pr 17%", "motion": "bends SiSe₄ groups"}, {"frequency_cm-1": 145, "symmetry": "B (⊥ b)", "relative_intensity": 4, "raman_active": true, "kinetic_energy": "Se 72%, Pr 26%", "motion": "stretches Pr–Se"}, {"frequency_cm-1": 152, "symmetry": "A (∥ b)", "relative_intensity": 4, "raman_active": true, "kinetic_energy": "Se 79%, Pr 18%", "motion": "bends SiSe₄ groups"}, {"frequency_cm-1": 156, "symmetry": "B (⊥ b)", "relative_intensity": 9, "raman_active": true, "kinetic_energy": "Se 93%", "motion": "bends SiSe₄ groups"}, {"frequency_cm-1": 166, "symmetry": "A (∥ b)", "relative_intensity": 0, "raman_active": true, "kinetic_energy": "Se 87%", "motion": "bends SiSe₄ groups"}, {"frequency_cm-1": 170, "symmetry": "B (⊥ b)", "relative_intensity": 18, "raman_active": true, "kinetic_energy": "Se 79%, Pr 15%", "motion": "bends SiSe₄ groups"}, {"frequency_cm-1": 177, "symmetry": "A (∥ b)", "relative_intensity": 0, "raman_active": true, "kinetic_energy": "Se 86%", "motion": "bends SiSe₄ groups"}, {"frequency_cm-1": 186, "symmetry": "B (⊥ b)", "relative_intensity": 8, "raman_active": true, "kinetic_energy": "Se 74%, Pr 23%", "motion": "bends SiSe₄ groups"}, {"frequency_cm-1": 232, "symmetry": "A (∥ b)", "relative_intensity": 0, "raman_active": true, "kinetic_energy": "Se 99%", "motion": "stretches Si–Se symmetrically"}, {"frequency_cm-1": 233, "symmetry": "B (⊥ b)", "relative_intensity": 2, "raman_active": true, "kinetic_energy": "Se 99%", "motion": "stretches Si–Se symmetrically"}, {"frequency_cm-1": 406, "symmetry": "A (∥ b)", "relative_intensity": 67, "raman_active": true, "kinetic_energy": "Si 82%, Se 18%", "motion": "stretches Si–Se antisymmetrically"}, {"frequency_cm-1": 407, "symmetry": "B (⊥ b)", "relative_intensity": 4, "raman_active": true, "kinetic_energy": "Si 81%, Se 18%", "motion": "stretches Si–Se antisymmetrically"}, {"frequency_cm-1": 425, "symmetry": "A (∥ b)", "relative_intensity": 9, "raman_active": true, "kinetic_energy": "Si 83%, Se 17%", "motion": "stretches Si–Se antisymmetrically"}, {"frequency_cm-1": 431, "symmetry": "B (⊥ b)", "relative_intensity": 34, "raman_active": true, "kinetic_energy": "Si 82%, Se 17%", "motion": "stretches Si–Se antisymmetrically"}, {"frequency_cm-1": 454, "symmetry": "A (∥ b)", "relative_intensity": 0, "raman_active": true, "kinetic_energy": "Si 85%", "motion": "stretches Si–Se antisymmetrically"}, {"frequency_cm-1": 455, "symmetry": "B (⊥ b)", "relative_intensity": 100, "raman_active": true, "kinetic_energy": "Si 85%", "motion": "stretches Si–Se antisymmetrically"}]}, "ground_state": {"method": "r²SCAN+rVV10", "program": "our DFT code", "energy_above_hull_meV_per_atom": 0, "magnetic_order_without_4f_moments": "none"}, "notes_on_the_results": {"notes": ["The Born charges, as means over directions and each element's atoms, are 1.38 for K, 3.42 for Pr, 2.15 for Si and −1.74 for Se. A line's dipole needn't follow from the mean Born charges, since their principal values run from 1.17 to 1.77 for K, from 2.21 to 4.44 for Pr, from 1.30 to 2.85 for Si and from −2.54 to −1.00 for Se."]}, "run_times": {"this_property": ["Our DFT code, r²SCAN+rVV10 finite-difference Γ-point phonons with their ground state (14 atoms, 40 k-points): 24 min on 16 vCPUs (AMD EPYC).", "Our DFT code, r²SCAN DFPT permittivity and Born charges with their ground state (14 atoms, 40 k-points, 192-point k-mesh for the field's response in a reduced basis): 6.3 min on 16 vCPUs (AMD EPYC).", "Together these used 8.2 vCPU-hours."]}}